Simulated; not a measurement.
{"material": "amorphous SiO₂/largely crystalline HfO₂ with an oxide layer of 75% Lu and 25% Pm", "family": "dipole layers between amorphous silica and largely crystalline hafnia", "design": {"dopant": "Pm", "codopant": "Lu", "share": 75}, "added_cations_1e14_per_cm2": {"Lu": 5.44, "Pm": 1.81}, "method": "Learned potentials made this structure. NEP89 quenched the two films, and PET-MAD relaxed them, and then, with every mass set to 25 u, melted the middle of the stack at 5000 K, held it at 3200 K for 4.5 ps, cooled it to 1400 K in 9 ps and then to 100 K, and relaxed it. r²SCAN in our DFT code at 500 eV (PAW, Γ point, dipole correction) then relaxed it for up to 12 steps, towards 0.12 eV/Å. Atoms tagged 0 stayed where the potentials put them, and those tagged 2 moved as one body. The undoped stacks' and crystalline oxides' values were calculated beforehand in our DFT code, with the same PAW files. A threshold shift is the vacuum step of a blank, which is the same stack with a layer of HfO₂, less this stack's. The learned potential is poor for open 4f shells, so it melted La in place of Pm, and only the DFT relaxation tells the two apart. There Pm is trivalent, with its 4f electrons held in the core, so their levels are left out of the gap.", "check_against_measurements": "This method missed its check: for six elements, differences between mean shifts were 0.32 V off, where 0.25 was allowed and predicting no change gives 0.44. That supports a large change's direction, and not its size. The other quantities are unchecked. No measured shift was compared for Lu. No measured shift was compared for Pm.", "limits": "There is no silicon channel, gate metal or fixed charge, and the layer was put at the interface by hand. The potentials have no explicit long-range electrostatics. PET-MAD's energies favour large dipoles more than r²SCAN's do, so it probably exaggerates differences between layers. The slab's free faces can set its gap. The melt's height is fixed by an assumed volume for each oxide, which the added thickness mostly repeats.", "note": "This is one small glass. Its step scatters from glass to glass by 0.6 to 1.2 V, depending on the layer, so only the mean of many is a prediction. A state's shares are as our DFT code divides it among the atoms, and another division would give other shares.", "caution": "Some of these results are doubtful; see the notes after them.", "zero_of_the_shifts": "The blank only adds HfO₂ to HfO₂, which should shift nothing, yet its vacuum step lies 0.26 ± 0.05 V from that of the stack with no layer, for an unknown cause. So the zero of these shifts is unsure by about that much, and those from the blank were mostly more negative than the measured ones.", "threshold_shift_of_all_cells_V": {"mean": -0.288, "standard_error": 0.068, "cells": 128, "mean_from_the_stack_with_no_layer": -0.024}, "r2SCAN": {"vacuum_step_hafnia_less_silica_eV": -1.399, "slab_gap_eV": 3.831, "highest_filled_state_shares": {"Si": 0.04, "O": 0.92, "Hf": 0.0, "Pm": 0.0, "Lu": 0.04}, "lowest_empty_state_shares": {"Si": 0.0, "O": 0.39, "Hf": 0.61, "Pm": 0.0, "Lu": 0.0}, "threshold_shift_V": -0.227, "largest_force_left_eV_per_angstrom": 0.309, "dopants": {"Lu": {"effective_coordination_number": 4.75, "oxygen_bond_angstrom": 2.186, "share_of_its_oxygens_on_Si": 0.71, "share_of_its_oxygens_on_Hf": 0.36}, "Pm": {"effective_coordination_number": 5.38, "oxygen_bond_angstrom": 2.371, "share_of_its_oxygens_on_Si": 0.45, "share_of_its_oxygens_on_Hf": 0.55}}, "Si_O_Si_bridges": 39, "oxygens_on_one_Si": 19, "O_O_bonds": 0}, "structure_from_the_learned_potentials": {"cell_angstrom": [10.5, 10.5, 29.0], "elements": "Si Si O O Si O O Si O Si Si Si O O O O Si Si O O O O Si O O O O O Si O Si O O O O O Si O Si O Si O O O O O O O O O Si O Si Si Si Si O Si O O O O O Si Si O O O O O O Si O O O O O O Hf O O O O O Hf O O Hf O Hf O O Hf O O O Hf Hf O Hf Hf O O Hf O O O O Hf Hf O Hf Hf Hf O O O O Hf O O O O O O O Hf O Hf Hf O O Hf O O O O Hf Hf Hf O Hf O O O O Pm O Lu O Lu O O Lu O O Lu O O O Lu Lu Pm O", "tags": "10011110111001011101001010100101101010011100011111101000111000010011101011221221211222222111112112122221121222212121111222111111212221212121112211111111111111111111", "positions_angstrom": [[5.611, 4.254, 15.463], [10.06, 7.42, 6.26], [2.42, 7.739, 7.398], [3.967, 8.213, 9.752], [9.851, 5.981, 13.148], [0.569, 3.684, 9.383], [6.52, 5.396, 10.286], [6.4, 3.985, 6.806], [6.273, 2.036, 10.561], [3.898, 5.576, 13.486], [9.783, 2.146, 15.929], [7.18, 6.887, 5.954], [9.618, 8.591, 7.312], [4.286, 5.901, 11.947], [2.889, 2.609, 8.322], [0.339, 9.898, 9.96], [10.031, 4.517, 10.285], [7.755, 4.683, 9.52], [6.654, 5.325, 5.864], [10.402, 4.941, 11.836], [2.307, 5.9, 5.603], [6.117, 7.909, 5.223], [5.155, 4.853, 11.06], [0.992, 3.598, 6.796], [4.2, 4.265, 9.929], [8.722, 7.001, 5.394], [2.019, 9.25, 14.056], [6.251, 1.048, 8.37], [8.091, 9.01, 7.676], [5.607, 3.808, 12.185], [3.432, 8.661, 8.248], [2.411, 0.815, 10.593], [4.861, 4.016, 19.478], [0.709, 1.144, 8.244], [8.626, 3.621, 10.459], [4.889, 4.062, 7.376], [1.784, 7.736, 14.444], [2.571, 5.163, 8.077], [4.986, 8.916, 5.848], [3.945, 9.096, 12.222], [1.629, 0.22, 9.332], [9.027, 9.322, 11.741], [0.806, 8.001, 5.356], [0.138, 6.085, 7.021], [6.625, 2.439, 6.225], [5.027, 1.222, 12.851], [8.418, 0.841, 10.166], [1.867, 7.623, 16.105], [9.392, 4.901, 14.237], [9.078, 5.762, 9.624], [4.934, 8.779, 11.021], [2.778, 10.134, 8.241], [9.658, 0.068, 10.945], [1.266, 2.675, 8.131], [3.678, 4.028, 8.442], [6.469, 0.862, 6.745], [6.142, 7.828, 11.659], [6.028, 2.229, 12.125], [7.44, 2.057, 12.98], [7.447, 4.266, 8.006], [7.717, 10.283, 6.689], [4.834, 8.659, 7.454], [3.55, 8.438, 5.161], [6.818, 0.633, 9.84], [1.484, 5.181, 6.851], [7.299, 7.582, 7.439], [10.312, 1.223, 11.89], [7.762, 9.23, 9.204], [8.546, 6.823, 12.724], [5.354, 0.035, 5.82], [5.777, 10.073, 10.507], [2.321, 7.546, 5.784], [2.669, 9.6, 18.021], [7.29, 2.512, 18.389], [3.616, 4.287, 23.788], [6.061, 7.782, 23.835], [4.88, 1.005, 19.545], [6.381, 6.03, 22.023], [7.498, 0.782, 22.303], [5.297, 6.303, 18.419], [3.66, 6.026, 21.827], [0.599, 6.88, 13.711], [2.814, 7.797, 20.072], [8.915, 9.529, 21.826], [7.498, 4.281, 22.309], [8.869, 7.782, 23.784], [3.615, 0.782, 23.778], [2.249, 7.779, 22.305], [6.056, 0.777, 23.828], [1.201, 7.695, 18.317], [2.398, 0.72, 20.174], [8.42, 1.385, 15.487], [9.108, 9.433, 19.683], [7.852, 5.993, 18.217], [8.862, 0.784, 23.78], [5.714, 0.691, 16.577], [1.191, 0.624, 18.316], [10.163, 6.029, 23.412], [10.313, 6.389, 17.812], [2.25, 4.281, 22.309], [4.914, 9.528, 23.407], [6.38, 2.532, 22.021], [1.135, 9.53, 22.025], [6.513, 4.437, 18.448], [2.992, 4.345, 13.857], [6.06, 4.277, 23.839], [10.103, 4.224, 19.702], [8.908, 2.535, 21.827], [4.912, 6.028, 23.415], [2.246, 0.782, 22.307], [3.659, 2.538, 21.828], [9.284, 6.055, 19.707], [7.501, 7.779, 22.308], [3.486, 2.539, 19.686], [1.13, 6.029, 22.018], [7.743, 0.62, 20.168], [4.343, 4.365, 16.491], [7.869, 7.81, 20.095], [8.951, 2.659, 19.701], [8.867, 4.287, 23.785], [3.662, 9.527, 21.822], [1.129, 2.53, 22.018], [0.433, 1.208, 16.608], [5.434, 9.138, 18.691], [2.486, 4.275, 20.228], [10.493, 7.688, 20.016], [6.508, 0.55, 18.418], [0.09, 9.396, 18.205], [10.162, 9.529, 23.414], [3.721, 5.822, 19.72], [0.811, 7.778, 23.835], [0.805, 0.782, 23.836], [4.911, 2.53, 23.414], [2.579, 2.167, 17.962], [0.81, 4.278, 23.835], [7.603, 4.365, 20.184], [3.618, 7.78, 23.777], [3.819, 9.644, 19.705], [10.16, 2.53, 23.412], [6.605, 1.066, 14.716], [5.297, 7.856, 16.208], [6.778, 7.756, 17.656], [6.385, 9.528, 22.015], [8.908, 6.032, 21.826], [5.356, 5.566, 14.398], [7.859, 9.512, 18.026], [3.878, 9.788, 15.767], [6.253, 9.661, 14.363], [8.055, 7.809, 10.796], [10.174, 1.059, 19.527], [9.425, 2.786, 12.855], [5.61, 2.833, 14.826], [3.101, 1.071, 14.706], [3.797, 6.415, 16.476], [2.579, 6.116, 18.15], [7.833, 7.314, 15.908], [9.014, 5.448, 16.331], [9.557, 3.409, 16.914], [3.249, 6.917, 14.197], [6.911, 4.581, 16.361], [2.979, 0.341, 12.572], [6.742, 7.681, 14.108], [2.364, 2.883, 15.57], [0.099, 2.578, 14.571]]}, "structure_after_r2SCAN": {"cell_angstrom": [10.5, 10.5, 29.0], "elements": "Si Si O O Si O O Si O Si Si Si O O O O Si Si O O O O Si O O O O O Si O Si O O O O O Si O Si O Si O O O O O O O O O Si O Si Si Si Si O Si O O O O O Si Si O O O O O O Si O O O O O O Hf O O O O O Hf O O Hf O Hf O O Hf O O O Hf Hf O Hf Hf O O Hf O O O O Hf Hf O Hf Hf Hf O O O O Hf O O O O O O O Hf O Hf Hf O O Hf O O O O Hf Hf Hf O Hf O O O O Pm O Lu O Lu O O Lu O O Lu O O O Lu Lu Pm O", "tags": "10011110111001011101001010100101101010011100011111101000111000010011101011221221211222222111112112122221121222212121111222111111212221212121112211111111111111111111", "positions_angstrom": [[5.001, 3.956, 15.349], [10.06, 7.42, 6.26], [2.42, 7.739, 7.398], [3.916, 8.128, 9.711], [9.513, 5.857, 13.015], [0.52, 3.67, 9.372], [6.436, 5.361, 10.29], [6.4, 3.985, 6.806], [6.279, 1.83, 10.542], [3.364, 5.294, 13.348], [9.174, 1.852, 15.742], [7.18, 6.887, 5.954], [9.618, 8.591, 7.312], [4.008, 5.644, 11.902], [2.889, 2.609, 8.322], [0.386, 9.756, 9.847], [9.976, 4.52, 10.253], [7.686, 4.641, 9.534], [6.654, 5.325, 5.864], [10.312, 4.957, 11.773], [2.307, 5.9, 5.603], [6.117, 7.909, 5.223], [5.084, 4.741, 11.087], [0.992, 3.598, 6.796], [4.215, 4.122, 9.919], [8.722, 7.001, 5.394], [1.726, 9.119, 14.005], [6.251, 1.048, 8.37], [8.091, 9.01, 7.676], [5.635, 3.669, 12.132], [3.432, 8.661, 8.248], [2.288, 0.945, 10.51], [4.269, 3.728, 19.278], [0.709, 1.144, 8.244], [8.58, 3.555, 10.43], [4.889, 4.062, 7.376], [1.355, 7.609, 14.299], [2.571, 5.163, 8.077], [4.986, 8.916, 5.848], [3.552, 9.112, 12.057], [1.611, 0.21, 9.284], [9.081, 8.872, 11.553], [0.806, 8.001, 5.356], [0.138, 6.085, 7.021], [6.625, 2.439, 6.225], [4.658, 1.135, 12.648], [8.458, 0.711, 10.5], [1.397, 7.407, 15.947], [9.174, 4.824, 14.181], [8.979, 5.718, 9.583], [4.706, 8.732, 11.056], [2.778, 10.134, 8.241], [9.736, -0.308, 10.951], [1.266, 2.675, 8.131], [3.678, 4.028, 8.442], [6.469, 0.862, 6.745], [5.754, 7.685, 11.801], [5.821, 2.031, 12.051], [7.152, 1.672, 12.986], [7.447, 4.266, 8.006], [7.717, 10.283, 6.689], [4.834, 8.659, 7.454], [3.55, 8.438, 5.161], [6.857, 0.419, 9.819], [1.484, 5.181, 6.851], [7.299, 7.582, 7.439], [10.443, 0.669, 12.06], [7.706, 9.394, 9.165], [8.128, 6.503, 12.495], [5.354, 0.035, 5.82], [5.819, 9.837, 10.557], [2.321, 7.546, 5.784], [2.149, 9.379, 17.795], [6.702, 2.237, 18.228], [3.045, 3.994, 23.578], [5.49, 7.488, 23.626], [4.301, 0.72, 19.373], [5.81, 5.736, 21.814], [6.927, 0.488, 22.094], [4.698, 6.013, 18.231], [3.089, 5.733, 21.618], [0.107, 6.952, 13.533], [2.226, 7.514, 19.854], [8.344, 9.236, 21.617], [6.927, 3.987, 22.1], [8.298, 7.488, 23.575], [3.044, 0.489, 23.569], [1.678, 7.485, 22.096], [5.485, 0.484, 23.619], [0.627, 7.405, 18.1], [1.807, 0.442, 19.96], [7.846, 0.95, 15.538], [8.555, 9.166, 19.466], [7.273, 5.718, 18.076], [8.292, 0.49, 23.57], [5.108, 0.486, 16.471], [0.634, 0.356, 18.088], [9.592, 5.736, 23.203], [9.744, 6.108, 17.6], [1.678, 3.987, 22.1], [4.343, 9.234, 23.198], [5.809, 2.238, 21.812], [0.564, 9.237, 21.816], [5.943, 4.156, 18.304], [2.444, 4.054, 13.652], [5.489, 3.983, 23.63], [9.54, 3.945, 19.508], [8.337, 2.241, 21.618], [4.341, 5.735, 23.206], [1.675, 0.488, 22.098], [3.088, 2.244, 21.619], [8.723, 5.77, 19.516], [6.93, 7.486, 22.1], [2.905, 2.254, 19.47], [0.559, 5.736, 21.809], [7.196, 0.339, 19.979], [3.667, 4.005, 16.286], [7.284, 7.538, 19.89], [8.395, 2.38, 19.478], [8.296, 3.994, 23.576], [3.091, 9.234, 21.613], [0.558, 2.237, 21.808], [-0.073, 1.001, 16.385], [4.876, 8.858, 18.544], [1.9, 3.978, 20.024], [9.917, 7.416, 19.804], [5.945, 0.281, 18.263], [-0.453, 9.126, 17.988], [9.591, 9.236, 23.205], [3.116, 5.525, 19.51], [0.24, 7.484, 23.626], [0.234, 0.488, 23.627], [4.34, 2.237, 23.205], [2.012, 1.919, 17.734], [0.239, 3.984, 23.626], [7.051, 4.074, 20.006], [3.048, 7.487, 23.568], [3.244, 9.371, 19.504], [9.589, 2.237, 23.203], [6.077, 0.806, 14.637], [4.706, 7.625, 16.059], [6.208, 7.476, 17.54], [5.814, 9.235, 21.806], [8.338, 5.738, 21.617], [4.754, 5.298, 14.348], [7.296, 9.236, 17.845], [3.368, 9.62, 15.691], [5.526, 9.445, 14.301], [7.639, 7.675, 10.774], [9.608, 0.78, 19.297], [9.102, 2.248, 12.41], [5.213, 2.597, 14.643], [2.69, 0.984, 14.641], [3.249, 6.134, 16.296], [1.982, 5.806, 17.944], [7.239, 7.051, 15.795], [8.423, 5.178, 16.144], [8.947, 3.12, 16.735], [2.716, 6.662, 13.987], [6.276, 4.346, 16.255], [2.521, 0.311, 12.522], [6.027, 7.464, 14.108], [1.691, 2.655, 15.434], [-0.576, 2.288, 14.352]]}, "notes_on_the_results": {"known_limit": "Where our DFT code holds a lanthanide's 4f shell in the core, it uses pslibrary's PAW files with an added f projector. That projector was set by agreement with VASP, so a repeat in VASP isn't wholly independent. "}, "run_times": ["melt and quench of 2 cells with the learned potential PET-MAD, 64 runs (164 atoms): 2,552 to 5,030 s each on 4 vCPUs (AMD EPYC, Intel Xeon).", "r²SCAN relaxation in our DFT code, 128 runs (164 atoms): 147 to 1,136 s each on 16 vCPUs (AMD EPYC, Intel Xeon).", "HSE06 single point in our DFT code, 4 runs (164 atoms): 464 to 1,301 s each on 16 vCPUs (AMD EPYC, Intel Xeon)."]}